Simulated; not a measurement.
{"formula": "CaTiTa(PO4)3", "space_group": "R3c", "property": "refractive index and optical absorption", "method": {"name": "r²SCAN+U by independent particles, moved to HSE06's gap, without excitons, local fields, phonons or spin–orbit coupling", "program": "dft", "known_error": "We have no test on magnets, and in our tests on 54 other crystals with direct gaps over 1.2 eV, it missed the refractive index measured below the gap by 3% on average."}, "notes": ["Spin–orbit coupling, which is left out, may change the gap and this spectrum.", "The onsets share the error of HSE06's gap. In our tests on 44 magnetic insulators of 3d metals, HSE06 missed the measured gap, mostly an edge of absorption, by 0.7 eV on average, and was usually too wide.", "The remaining notes are on the crystal's structure and ground state.", "The magnetic orders were compared without spin–orbit coupling, which is strong on Ta, and can change which is lowest.", "r²SCAN+U can choose the wrong magnetic order, or give one to a crystal that really has none."], "caution": "Some of these results are doubtful; see the notes after them.", "structure": {"cell": {"a": 8.803, "c": 21.59}, "sites": [["Ca", "6a", 0, 0, -0.0009], ["Ti", "6a", 0, 0, 0.1435], ["Ta", "6a", 0, 0, 0.3521], ["P", "18b", 0.0026, 0.2937, 0.2467], ["O", "18b", 0.0072, 0.1993, 0.189], ["O", "18b", 0.0212, 0.1901, 0.9145], ["O", "18b", 0.14, 0.4645, 0.9734], ["O", "18b", 0.1642, 0.4774, 0.247]], "relaxed_in": "r²SCAN+U (U = 1.4 eV on Ti)", "starting_structure": "a calculated one from the Materials Project"}, "values": {"refractive_index_at_long_wavelengths": 1.73, "electronic_permittivity": 3.0, "refractive_index_at_589_nm": 1.87, "refractive_index_at_589_nm_by_polarisation": {"across c": 1.86, "along c": 1.89}, "birefringence_at_long_wavelengths": 0.075, "birefringence_at_589_nm": 0.13, "abbe_number": null, "onset_of_direct_absorption_at_1_per_μm_eV": 2.06, "onset_above_band_gap_eV": 0.02, "onset_of_direct_absorption_at_10_per_μm_eV": 3.79, "direct_absorption_at_589_nm_per_μm": 2.0, "efficiency_of_an_ideal_solar_cell_0.5_μm_thick_by_direct_absorption_percent": 13.4}, "ground_state": {"method": "r²SCAN+U", "program": "dft", "energy_above_hull_meV_per_atom": 65, "magnetic_order": "antiferromagnetic"}, "notes_on_the_results": {"notes": ["Every transition is moved up by 1.17 eV, which makes the least direct gap 2.04 eV, as in HSE06. That is also its band gap.", "The transition across r²SCAN+U's least direct gap is weak: its Kane energy 2|p|²/m is 0.01 eV, as a mean over polarisations (0.02 across c and 0.00 along c). That is summed over the 2 transitions within about 0.03 eV of the lowest. No transition at that point up to 3.0 eV higher has a mean Kane energy of 1 eV.", "Some polarisation reaches 1 per μm at 2.04 eV, and at 2.14 eV all of them do, a spread of 0.10 eV. By axis, it is first reached at 2.05 eV across c and 2.11 eV along c.", "Up to 9 eV, the mean ε₂, smoothed by 0.1 eV, has peaks of 0.42 at 2.2 eV, 0.75 at 3.8 eV and 2.6 at 7.1 eV.", "Light of 589 nm lies above the direct gap, so the index there is the real part of a complex one, which we haven't tested and which can change fast with the wavelength. The mean index doesn't rise from 656 nm to 486, where it is 1.79 and 1.75, so it has no Abbe number.", "Sunlight (AM1.5G) offers 13.7 mA/cm² above the band gap of 2.04 eV, of which a film 500 nm thick on a mirror, with no reflection at its front, absorbs 8.4. With only the radiative loss of a perfect absorber with that gap, a film's efficiency would be 13.4%. That is as uncertain as the absorption near the edge.", "The shift exceeds the gap that it corrects, so the strength of the absorption near the edge is uncertain. Where that absorption is strong, the index is uncertain too, even at long wavelengths. In a magnet one shift for all transitions is crude, and those within an ion's own shell, which colour many such crystals, are missing.", "The order of its spins splits polarisations that the given structure makes alike, so the spread of the onsets is unsure, and the birefringence may owe something to that order.", "HSE06 can hold up moments and open a false gap in a compound of a 4d or 5d metal that is really a metal, as many ruthenates and molybdates are.", "The remaining notes are on the crystal's structure and ground state.", "The crystal has moments on Ta, which has no U, and in our tests on such compounds the gap in r²SCAN+U was typically a third of HSE06's."]}, "run_times": {"this_property": ["HSE06 single point with band energies (72 atoms, 4 k-points, bands at 7 k-points, spin-polarised): 3.2 min on 32 vCPUs (AMD EPYC).", "r²SCAN+U single point with independent-particle optics (72 atoms, 54 k-points, 512 bands, k·p interpolation between the k-points, spin-polarised): 8.6 min on 16 vCPUs (AMD EPYC).", "r²SCAN+U single point with independent-particle optics (72 atoms, 54 k-points, 1 k-point for the optics, 151 empty bands, spin-polarised): 8.9 min on 16 vCPUs (AMD EPYC).", "Together these used 6.4 vCPU-hours."]}}